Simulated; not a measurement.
{"formula": "NaLiPb2Br6", "space_group": "R3", "property": "spin–orbit splittings at the band edges", "method": {"name": "r²SCAN with spin–orbit coupling", "program": "dft", "known_error": "In our tests on 11 semiconductors with no atom heavier than tellurium, r²SCAN's split-off energies were typically 5% under the measured ones (in Carrier and Wei, arXiv:cond-mat/0403409), while its gaps are usually too narrow, and its spin splittings have had only one test against measurement (Sakano et al., arXiv:1205.3005)."}, "notes": ["The bands, and so the gap, were made self-consistent with spin–orbit coupling, with no atom moved.", "Coordinates of k are in the reciprocal axes of the conventional cell.", "The remaining notes are on the crystal's structure and ground state.", "Without spin–orbit coupling, the gap in r²SCAN+rVV10 of a halide of Tl or Pb is typically about 10% too narrow.", "With spin–orbit coupling a gap in r²SCAN+rVV10 is usually too narrow, so it needn't be nearer the real one than the gap without."], "structure": {"cell": {"a": 7.374, "c": 19.492}, "sites": [["Na", "3a", 0, 0, 0], ["Li", "3a", 0, 0, 0.4992], ["Pb", "3a", 0, 0, 0.3018], ["Pb", "3a", 0, 0, 0.8038], ["Br", "9b", 0.0465, 0.3336, 0.5712], ["Br", "9b", 0.0549, 0.6986, 0.0748]], "relaxed_in": "r²SCAN+rVV10", "starting_structure": "a calculated one from the Alexandria database"}, "values": {"r²SCAN_gap_without_the_coupling_eV": 3.67, "r²SCAN_gap_with_the_coupling_eV": 2.68, "valence_top_at": "near k = (0.04, 0.02, 0.02)", "conduction_bottom_at": "near k = (0.08, 0.08, 0)", "valence_spin_splitting_meV": 36, "valence_spin_splitting_coefficient_α_eV_Å": 0.34, "conduction_spin_splitting_meV": 250, "conduction_spin_splitting_coefficient_α_eV_Å": 1.1}, "ground_state": {"method": "r²SCAN+rVV10", "program": "dft", "energy_above_hull_meV_per_atom": 31, "magnetic_order": "none"}, "notes_on_the_results": {"notes": ["Without the coupling, neither edge is a threefold level that lies clear of the other bands, so no split-off energy is given.", "Spins at the valence edge: the band's two branches lie 36 meV apart. The edge lies 0.055 Å⁻¹ from Γ, where time reversal makes them meet, and 9.4 meV higher than the band there. Near Γ they part by 2αk, with a linear coefficient α of 0.34 eV Å across [0 0 1] and next to nothing along it. The spins circle round the point at right angles to k, in Rashba's pattern. Their component along any one axis makes up at most 50% of their squared length, with each direction of k weighted by its splitting squared. Rashba's pattern makes up 97% of the spins' squared length, with the same weights.", "Spins at the conduction edge: the band's two branches lie 251 meV apart. The edge lies 0.142 Å⁻¹ from Γ, where time reversal makes them meet, and 91 meV lower than the band there. Near Γ they part by 2αk, with a linear coefficient α of 1.06 eV Å across [0 0 1] and 0.27 along it. The spins mix Rashba's pattern with a radial one. Their component along any one axis makes up at most 59% of their squared length, with each direction of k weighted by its splitting squared. But the spin–orbit field that splits the branches keeps less to one axis than the spins do, since they follow it more fully along some axes than along others. The field's share, which is the largest α² over the sum of α² along α's three principal axes, is 48%, and counts as the overall share. Rashba's pattern makes up 39% of the spins' squared length, with the same weights."]}, "run_times": {"this_property": ["r²SCAN single point, 2 runs (10 atoms): 7 s (3×3×3 k-mesh) and 18 s (5×5×5 k-mesh) on 4 vCPUs (Intel Xeon).", "r²SCAN single point with band energies, 4 runs (10 atoms, 3×3×3 k-mesh): from 14 s (bands at 12 k-points) to 21 s (bands at 41 k-points) on 4 vCPUs (Intel Xeon), summing to 64 s.", "r²SCAN+SOC single point with band energies (10 atoms, 3×3×3 k-mesh, with a search for the band edges over many further k-points): 30 s on 16 vCPUs (Intel Xeon).", "Together these used 14 vCPU-minutes."]}}